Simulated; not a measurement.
{"formula": "Rh4PtB2", "space_group": "Ima2", "property": "relaxed structure and formation energy", "method": {"name": "r²SCAN", "program": "dft", "known_error": "On alloys and other crystals with few anions or none in our tests, it missed measured formation enthalpies by 0.05 eV per atom and volumes by 1.5% on average. Its competing phases and elements may have used any of our builds. Put on one zero, their energies agreed within 0.13 meV per atom in nine of ten, but about one magnetic run in fifty ended in another state."}, "notes": ["A learned potential took the relaxation's first steps, and DFT finished it. No distortion of lower symmetry was looked for, except any that an order of spins or orbitals brings, so the crystal may be unstable against one.", "The values with spin–orbit coupling rest on a further run, with no atom moved. All the others leave it out.", "The hull is built from a list of measured and predicted phases of these elements, in the same method. Most of those were relaxed by a learned potential and then loosely by DFT, which in a few left the potential's cell as it was.", "In our tests the cohesive energies of 22 transition metals missed by 0.4 eV per atom on average, and a compound carries its elements' errors in proportion.", "The states at the Fermi level are averaged over about 0.1 eV.", "A label such as Rh1 counts that element's sites, in the structure's order.", "The formation energy is relative to fcc Rh, fcc Pt and α-rhombohedral B.", "Our list of phases has no other structure of this formula, so none was compared."], "structure": {"cell": {"a": 5.638, "b": 12.577, "c": 4.823}, "sites": [["Rh", "4b", 0.25, 0.0018, 0], ["Rh", "4b", 0.25, 0.6091, 0.0025], ["Rh", "8c", 0.015, 0.1885, -0.0008], ["Pt", "4b", 0.25, 0.1118, 0.5099], ["B", "4a", 0, 0, 0.3243], ["B", "4b", 0.25, 0.7501, 0.2519]], "relaxed_in": "r²SCAN", "before_relaxation": {"source": "a calculated one from the Alexandria database", "space_group": "Ima2", "cell": {"a": 5.714, "b": 12.681, "c": 4.846}, "sites": [["Rh", "4b", 0.25, 0.0008, 0], ["Rh", "4b", 0.25, 0.6091, 0.0029], ["Rh", "8c", 0.0155, 0.1889, 0.0026], ["Pt", "4b", 0.25, 0.1114, 0.5097], ["B", "4a", 0, 0, 0.324], ["B", "4b", 0.25, 0.7493, 0.2542]]}}, "values": {"formation_energy_eV_per_atom": -0.205, "energy_above_hull_meV_per_atom": 91, "cohesive_energy_eV_per_atom": 5.89, "band_gap_eV": 0.0, "states_at_fermi_level_per_eV_per_atom": 0.99, "unenhanced_sommerfeld_coefficient_mJ_per_K2_per_mol_of_atoms": 2.34, "density_g_per_cm3": 12.2, "volume_Å3_per_atom": 12.21, "magnetic_order": "none", "formation_energy_with_spin_orbit_eV_per_atom": -0.199, "band_gap_with_spin_orbit_eV": 0.0, "states_at_fermi_level_with_spin_orbit_per_eV_per_atom": 0.95, "dimensions_of_bonding": 3, "is_polar": true, "nearest_neighbours_Å": {"Rh–B": 2.06, "Pt–B": 2.18}, "neighbours": {"Rh1": "2 B at 2.11 Å (84° apart), 8 Rh at 2.70 to 2.82 Å and 2 Pt at 2.74 and 2.82 Å", "Rh2": "4 B (2 at 2.14 and 2 at 2.15 Å), 8 Rh at 2.78 to 3.02 Å and 3 Pt (1 at 2.78 and 2 at 2.82 Å)", "Rh3": "2 B at 2.06 and 2.08 Å (71° apart), 9 Rh at 2.65 to 3.02 Å and 3 Pt (1 at 2.84, 1 at 2.87 and 1 at 2.96 Å)", "Pt": "2 B at 2.18 Å (80° apart) and 11 Rh at 2.74 to 2.96 Å", "B1": "4 Rh (2 at 2.11 and 2 at 2.15 Å) and 2 Pt at 2.18 Å [BRh₄Pt₂ trigonal prism]", "B2": "6 Rh (2 at 2.06, 2 at 2.08 and 2 at 2.14 Å) [BRh₆ octahedron]"}, "shortest_distances_of_other_pairs_Å": {"Pt–Pt": 3.98}, "lowest_mixture_of_other_formulas": [{"formula": "Rh2B", "space_group": "P2_1/m", "share_of_atoms": 0.429, "formation_energy_eV_per_atom": -0.316, "structure_is_from": "our own calculations"}, {"formula": "RhPtB", "space_group": "Pnma", "share_of_atoms": 0.429, "formation_energy_eV_per_atom": -0.374, "structure_is_from": "our own calculations"}, {"formula": "Rh", "share_of_atoms": 0.143}], "energy_above_that_mixture_meV_per_atom": 91}, "notes_on_the_results": {"notes": ["No lower state came from starting with parallel or opposed spins. The first, coarse run had moments, which died in the relaxation."]}, "run_times": {"relaxation_and_ground_state": ["The learned potential PET-MAD, first guess at the structure, which DFT may not use (14 atoms): 19 s on 4 vCPUs (Intel Xeon).", "r²SCAN single point, 12 runs (14 atoms): from 15 s (200 k-points, light settings) to 49 s (200 k-points, spin-polarised, light settings) on 4 vCPUs, summing to 6.5 min.", "r²SCAN single point, 9 runs (14 atoms): from 17 s to 41 s (both of those: 200 k-points, spin-polarised, light settings) on 16 vCPUs, summing to 3.8 min.", "r²SCAN relaxation, 2 runs (14 atoms, 240 k-points, spin-polarised): 29 s (7 steps) and 1.9 min (8 steps) on 16 vCPUs (AMD EPYC).", "r²SCAN single point with band energies (14 atoms, 256 k-points, bands at 207 k-points): 38 s on 16 vCPUs (Intel Xeon).", "r²SCAN single point with density of states (14 atoms, 135 k-points, 1,080-point k-mesh for the density of states): 13 s on 16 vCPUs (AMD EPYC).", "r²SCAN+SOC single point with density of states (14 atoms, 135 k-points, 1,080-point k-mesh for the density of states): 59 s on 16 vCPUs (AMD EPYC).", "Together these used 2.6 vCPU-hours."]}}